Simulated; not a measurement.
{"formula": "Ta4MoC4", "space_group": "I4/m", "property": "plasma frequency and Fermi velocity", "method": {"name": "r²SCAN", "program": "The DFT code and BoltzTraP2 26.3.1", "known_error": "In our tests on 28 metals, its plasma frequencies missed the measured ones by 13% in the median and were mostly too high, most of all in the magnets Fe and FeSn, at 1.7 and 2.6 times the measured."}, "notes": ["BoltzTraP2 interpolated the bands from 708 irreducible k-points. The sums over the Fermi surface are at 300 K, without spin–orbit coupling. The plasma frequency is Drude's, unscreened. All electrons are taken to have one mean free path λ, which isn't calculated. Correlations that make electrons heavier are left out."], "structure": {"cell": {"a": 6.94, "c": 4.446}, "sites": [["Ta", "8h", 0.1938, 0.3929, 0], ["Mo", "2a", 0, 0, 0], ["C", "8h", 0.0986, 0.6996, 0]], "relaxed_in": "r²SCAN", "starting_structure": "a calculated one from the Alexandria database"}, "values": {"plasma_frequency_eV": 3.97, "rms_fermi_velocity_1e5_m_per_s": 5.42, "resistivity_times_mean_free_path_1e-16_ohm_m2": 18.4, "lowest_plasma_frequency_eV": 3.32, "highest_plasma_frequency_eV": 4.25, "resistivity_times_mean_free_path_along_best_axis_1e-16_ohm_m2": 15.8, "resistivity_times_mean_free_path_along_worst_axis_1e-16_ohm_m2": 27.5}, "ground_state": {"method": "r²SCAN", "program": "dft", "energy_above_hull_meV_per_atom": 0, "magnetic_order": "none"}, "notes_on_the_results": {"notes": ["The plasma frequency is 4.25 eV in the ab plane and 3.32 along c, with a root mean square of 3.97.", "The resistivity times λ is 15.8 × 10⁻¹⁶ Ω m² in the ab plane and 27.5 along c, with a harmonic mean of 18.4."]}, "run_times": {"this_property": ["r²SCAN single point with band energies (9 atoms, 384 k-points, bands at 112 k-points): 8 s on 4 vCPUs (AMD EPYC).", "r²SCAN single point with band energies, 4 runs (9 atoms, 384 k-points): from 7 s (bands at 282 k-points) to 9 s (bands at 708 k-points) on 16 vCPUs (AMD EPYC), summing to 31 s.", "BoltzTraP2, band interpolation and Boltzmann transport, 3 runs (9 atoms, 3 bands): from 4 s (112 irreducible k-points) to 6 s (708 irreducible k-points) on 4 vCPUs (Intel Xeon), summing to 15 s.", "Together these used 9.8 vCPU-minutes."]}}